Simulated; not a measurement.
{"formula": "TiBrCl3", "space_group": "Pmn2_1", "property": "refractive index and optical absorption", "method": {"name": "r²SCAN+rVV10 by independent particles, moved to HSE06's gap, without excitons, local fields, phonons or spin–orbit coupling", "program": "dft", "known_error": "In our tests on three crystals of molecules or rare-gas atoms the refractive index was 6 to 9% too high, partly because their relaxed cells are denser than the measured ones."}, "notes": ["The onsets rest on HSE06's gap, which is too narrow in such crystals, and leave out excitons, which lower a real edge and so take back much of that error, or reverse it. In our two tests, that gap lay 0.3 and 0.4 eV above the measured edge of absorption.", "Coordinates of k are in the reciprocal axes of the conventional cell.", "The remaining notes are on the crystal's structure and ground state.", "In a crystal of molecules, the gap in r²SCAN+rVV10 was typically 35 to 45% narrower than by G₀W₀ in our tests."], "values": {"refractive_index_at_long_wavelengths": 1.88, "electronic_permittivity": 3.54, "refractive_index_at_589_nm": 1.95, "refractive_index_at_589_nm_by_polarisation": {"along a": 1.92, "along b": 2.01, "along c": 1.93}, "birefringence_at_long_wavelengths": 0.071, "birefringence_at_589_nm": 0.093, "abbe_number": 17, "onset_of_direct_absorption_at_1_per_μm_eV": 4.16, "onset_above_band_gap_eV": 0.1, "onset_of_direct_absorption_at_10_per_μm_eV": 4.23, "direct_absorption_at_589_nm_per_μm": 0, "efficiency_of_an_ideal_solar_cell_0.5_μm_thick_by_direct_absorption_percent": 0.0}, "structure": {"cell": {"a": 7.539, "b": 6.55, "c": 6.135}, "sites": [["Ti", "2a", 0, 0.1795, 0], ["Br", "2a", 0, 0.8445, 0.1208], ["Cl", "2a", 0, 0.1833, 0.6455], ["Cl", "4b", 0.2367, 0.3328, 0.1196]], "relaxed_in": "r²SCAN+rVV10", "starting_structure": "a calculated one from the Alexandria database"}, "ground_state": {"method": "r²SCAN+rVV10", "program": "dft", "energy_above_hull_meV_per_atom": 13, "magnetic_order": "none"}, "notes_on_the_results": {"notes": ["Every transition is moved up by 0.93 eV, which makes the least direct gap 4.13 eV, as in HSE06. The band gap in HSE06 is 4.06 eV, and without phonons nothing is absorbed between the two.", "The transition across r²SCAN+rVV10's least direct gap, at the zone-boundary point k = (0, 0.5, 0), is forbidden or nearly so: its Kane energy 2|p|²/m is under 0.01 eV. The first transition at that point whose mean Kane energy is 1 eV or more lies 1.08 eV higher. But absorption is strong just above that gap, so the transition across the least direct gap doesn't describe the edge.", "The polarisations' onsets lie close together: their spread, from where one reaches 1 per μm to where all do, is 0.07 eV.", "Up to 11 eV, the mean ε₂, smoothed by 0.1 eV, has peaks of 4.2 at 4.5 eV, 5.6 at 5.3 eV, 3.8 at 6.4 eV and 4.1 at 7.8 eV."]}, "run_times": {"this_property": ["HSE06 single point with band energies (10 atoms, 3×3×3 k-mesh, bands at 8 k-points): 21 s on 16 vCPUs (Intel Xeon).", "r²SCAN+rVV10 single point with independent-particle optics (10 atoms, 72 k-points, 36-point k-mesh for the optics, 104 bands, k·p interpolation between the k-points): 98 s on 4 vCPUs (Intel Xeon).", "r²SCAN+rVV10 single point with independent-particle optics (10 atoms, 72 k-points, 1 k-point for the optics, 33 empty bands): 53 s on 4 vCPUs (Intel Xeon).", "Together these used 16 vCPU-minutes."]}}